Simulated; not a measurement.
{"formula": "CeNi5In", "space_group": "P6_3/mmc", "property": "orbital make-up of the electronic states", "method": {"name": "r²SCAN, with Löwdin's projections of the states", "program": "our DFT code", "known_error": "In our tests on 61 crystals, our DFT code and VASP agreed within 0.05 eV on a centre and 1 point on a share nine times in ten, but another choice of orbitals often changes a share by 10 to 60% of itself, and typically moves a centre by 0.1 eV, or by 0.3 for an early metal's d and 0.7 for a metal's p."}, "notes": ["Our DFT code projects the states on free atoms' orbitals, made orthogonal by Löwdin's method, and our own script averages over energy, so counts and shares are approximate.", "A shell's centre is the mean energy of the middle 80% of its filled states, over all its element's atoms, and its marks are the means around their 10% and 90% points. Its count includes its share of the bonds, so a formally empty shell has one too.", "Energies are from the Fermi level, and states are counted down to −12 eV, or −17 for Ce 5d, In 5s and In 5p. A shell may have gaps between its marks, so its centre is a mean and needn't be a level. Weight in a distant band can pull a mark far out, and the centre too.", "Densities of states are of both spins, and are converged to about 5%, except beside narrow peaks and in dips. Those at the Fermi level are averaged over about 0.1 eV, so beside a steep edge they take in its tail.", "The rest of the states lies in shells that aren't named, such as most elements' outer s, or in no orbital, as between the atoms. Most metals' empty p shells aren't projected on, so their neighbours' counts and shares take in part of that weight.", "The d shell of Ce is wide enough to take in part of the neighbours' states, so its weight in the filled states and at the Fermi level can be too high.", "These states are calculated without spin–orbit coupling, which would split Ce 4f and In 5p.", "The remaining notes are on the crystal's structure and ground state.", "r²SCAN leaves the 4f electron of trivalent Ce at the Fermi level, which can make an insulator a metal. A partly filled 4f shell has several states in r²SCAN, and a calculation can end in one that is up to 0.1 eV per atom above the lowest."], "caution": "The crystal's structure or ground state is in some doubt; see the notes after the results.", "values": {"filled_shells": {"Ce 5d": {"electrons_per_atom": 2.8, "centre_eV": -2.95, "lower_mark_eV": -5.8, "upper_mark_eV": -0.8}, "Ce 4f": {"electrons_per_atom": 1.1, "centre_eV": -0.89, "lower_mark_eV": -2.7, "upper_mark_eV": -0.1}, "Ni 3d": {"electrons_per_atom": 8.8, "centre_eV": -1.93, "lower_mark_eV": -3.5, "upper_mark_eV": -0.7}, "In 5s": {"electrons_per_atom": 1.2, "centre_eV": -6.38, "lower_mark_eV": -8.0, "upper_mark_eV": -2.2}, "In 5p": {"electrons_per_atom": 2.3, "centre_eV": -3.24, "lower_mark_eV": -5.7, "upper_mark_eV": -1.0}}, "states_at_the_fermi_level_per_eV_per_atom": 0.93, "mean_states_per_eV_per_atom_in_ranges_from_the_fermi_level": {"−1.5 to 0 eV": 1.88, "−0.3 to 0 eV": 0.99, "0 to 0.3 eV": 0.82, "0 to 1.5 eV": 1.69}, "shares_at_the_fermi_level_percent": {"Ni 3d": 60, "Ce 4f": 21, "In 5p": 5, "Ce 5d": 5, "In 5s": 1, "the rest": 8}, "states_at_the_fermi_level_per_eV_per_atom_of_its_element": {"Ce 5d": 0.3, "Ce 4f": 1.38, "Ni 3d": 0.79, "In 5s": 0.065, "In 5p": 0.35}}, "structure": {"cell": {"a": 4.846, "c": 19.646}, "sites": [["Ce", "2a", 0, 0, 0], ["Ce", "2c", "1/3", "2/3", 0.25], ["Ni", "2b", 0, 0, 0.25], ["Ni", "2d", "1/3", "2/3", 0.75], ["Ni", "4f", "1/3", "2/3", 0.5471], ["Ni", "12k", 0.166, 0.332, 0.648], ["In", "4f", "1/3", "2/3", 0.0856]], "relaxed_in": "r²SCAN", "starting_structure": "a calculated one from the Open Quantum Materials Database"}, "ground_state": {"method": "r²SCAN", "program": "our DFT code", "energy_above_hull_meV_per_atom": 0, "magnetic_order": "ferrimagnetic", "kind_of_order_is_decided_in_this_method": false}, "notes_on_the_results": {"notes": ["Within 1.5 eV of the Fermi level the density of states, per eV and atom and averaged over about 0.1 eV, is highest (2.97) at +1.00 eV. It stays above half of that from +0.43 to +1.18 eV. Within 1.5 eV of the Fermi level it is lowest (0.71) at the upper end of that range.", "The remaining notes are on the crystal's structure and ground state.", "The magnetic order is undecided, since the lowest states are too close to rank with confidence. DFT often gives a metal weak moments that the real one lacks, so this one's may not be real."]}, "run_times": {"this_property": ["Our DFT code, r²SCAN single point with density of states (28 atoms, 243 k-points, 1,024-point k-mesh for the density of states, spin-polarised): 4.0 min on 16 vCPUs (AMD EPYC)."]}}